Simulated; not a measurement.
{"formula": "HgIn4As4Se", "space_group": "R3m", "property": "point defect", "of": {"defect": "Mn on In's site", "site": ["In", "3a", 0, 0, 0.5965]}, "method": {"name": "HSE06 supercell at one k-point, with the atoms held where r²SCAN+rVV10 left them after a search in PBEsol, and corrected for its size", "program": "VASP 6.6.1, with our DFT code for the band gap and the permittivities, our DFT code for the step to the valence-band top, and pydefect 0.10.1 for the correction", "known_error": "Twelve levels of V to Ni in five semiconductors, none an oxide or halide, lay 0.2 eV too near the valence band on average and up to 0.75; those tests had no host whose gap r²SCAN closes. Any check of this hybrid's levels against measurement, here or in the notes, used r²SCAN's step from the supercell's highest filled level to the valence-band top. None was repeated with the hybrid's own step, which is used here. That step is calculated in our DFT code, and is taken to be the same in VASP."}, "notes": ["Where Mn has a partly filled d or f shell, its levels are less sure, since its structures and spins come from semilocal functionals, and a hybrid too can misplace such a shell.", "Only the nearest neighbours are listed, so longer bonds may be left out."], "caution": "Some of these results are doubtful; see the notes after them.", "structure": {"cell": {"a": 4.304, "c": 52.931}, "sites": [["Hg", "3a", 0, 0, 0], ["In", "3a", 0, 0, 0.1972], ["In", "3a", 0, 0, 0.3978], ["In", "3a", 0, 0, 0.5965], ["In", "3a", 0, 0, 0.7975], ["As", "3a", 0, 0, 0.0483], ["As", "3a", 0, 0, 0.2471], ["As", "3a", 0, 0, 0.4477], ["As", "3a", 0, 0, 0.8474], ["Se", "3a", 0, 0, 0.6458]], "relaxed_in": "r²SCAN+rVV10", "starting_structure": "a calculated one, made by putting other elements into a structure from the Materials Project or the Crystallography Open Database and relaxing it with the learned potential PET-OMat"}, "values": {"host_band_gap_eV": 0.3, "stable_charges": [0, -1], "transition_levels": [{"charges": "0/-1", "above_valence_band_eV": null, "below_conduction_band_eV": null}]}, "ground_state": {"method": "r²SCAN+rVV10", "program": "our DFT code", "energy_above_hull_meV_per_atom": 10, "magnetic_order": "none"}, "notes_on_the_results": {"notes": ["Charges from +4 to −4 were calculated, in a supercell of 70 atoms whose images lie 11.4 Å apart. There, at one mean-value k-point, away from Γ, VASP relaxed 51 defect structures with PBEsol, and then, with r²SCAN+rVV10, the best at each charge that the defect held. A relaxation stops, often at its first step in the second functional, once it is predicted to gain under 4 meV more in the first or 8 meV in the second, and that gain is counted. One that runs out of steps may have up to 50 meV left. The size correction (after Kumagai and Oba) uses a static permittivity of 14.5 to 15.3 by axis, from our DFT code's perturbation theory with r²SCAN. That functional gives this crystal next to no gap, so the permittivity is a rough one, from a coarse k-mesh that avoids the points of high symmetry. Of three sites it is on the one that is lowest at a charge of +4, by 0.34 and 0.36 eV in PBEsol. Its other charges were started only there, and on another site its levels may differ. Of the four sites that In has, only three were calculated.", "VASP then ran HSE06 on four of the defect's structures and on the perfect cell, with the atoms held. Those are the states that were stable in r²SCAN or might become so, with any other spin that lay lowest in PBEsol but that neither of the two could hold, and the hybrid hasn't tested any other charge. The valence-band top is the perfect cell's highest level, moved by HSE06's own step from its k-point to the true top, and the gap of 0.3 eV is HSE06's by our DFT code. Spin–orbit coupling is left out, and may narrow that gap by up to a few tenths of an eV. The step from the perfect cell's highest filled level to the valence-band top is 0.23 eV, by two HSE06 runs in our DFT code on r²SCAN+rVV10's structures: the perfect supercell at its one k-point, and the crystal's own cell on a k-mesh. Having only one k-point shifts that level, usually downwards through the exact exchange, and counting the step from it cancels that error.", "A carrier is widely spread in the hybrid. In so small a cell its exchange with itself and the size correction then make its level too deep, so that isn't settled. In our tests such acceptors came out 0.15 to 0.35 eV deeper than measured.", "As the Fermi level rises through the gap, the defect's charge goes from 0 to −1. (0/−1) isn't settled, and came out 0.02 eV above the valence-band top and 0.28 eV below the conduction-band bottom. No positive state was found to be stable in the gap.", "Counting from the valence-band top, the study from r²SCAN+rVV10's energies, in the same gap, has (0/−1) at 0.08 eV.", "At a charge of 0, with four unpaired electrons and 88% of the atoms' spin on one Mn, it has 1 Se at 2.42 Å and 3 As at 2.49 Å, where In had 1 Se at 2.60 Å and 3 As at 2.63 Å. At a charge of −1, with five unpaired electrons and 95% of the atoms' spin on one Mn, it has 1 Se at 2.46 Å and 3 As at 2.51 Å, where In had 1 Se at 2.60 Å and 3 As at 2.63 Å.", "In HSE06 some of the charge is in a band at a charge of −2 and −4, so those are left out.", "At a charge of 0 a carrier has a wide orbital, which in so small a cell gains up to 0.07 eV too much by exchange with itself, so it may be bound that much less.", "The remaining notes are on the crystal's structure and ground state.", "The ground state's bands, in r²SCAN+rVV10, touch or overlap only slightly, and that functional can close a real gap."]}, "run_times": {"this_property": ["Our DFT code, r²SCAN single point, 2 runs (10 atoms): 14 s (49 k-points) and 35 s (361 k-points) on 4 vCPUs (AMD EPYC).", "Our DFT code, r²SCAN single point with band energies, 2 runs (10 atoms, 196 k-points): 16 s (bands at 88 k-points) and 42 s (bands at 280 k-points) on 16 vCPUs (AMD EPYC).", "Our DFT code, r²SCAN single point with band energies (10 atoms, 196 k-points, bands at 3 k-points): 23 s on 4 vCPUs (AMD EPYC).", "Our DFT code, HSE06 single point (10 atoms, 64 k-points): 71 s on 16 vCPUs (AMD EPYC).", "Our DFT code, HSE06 single point with band energies, 2 runs (10 atoms, 64 k-points, bands at 3 k-points): 86 s to 1.9 min each on 16 vCPUs (AMD EPYC).", "Our DFT code, r²SCAN single point with band energies (10 atoms, 100 k-points, bands at 4 k-points): 10 s on 4 vCPUs (AMD EPYC).", "Our DFT code, r²SCAN DFPT permittivity and Born charges with their ground state (10 atoms, 25 k-points): 10 min on 4 vCPUs (Intel Xeon Platinum 8488C).", "Our DFT code, r²SCAN DFPT Γ-point phonons with their ground state (10 atoms, 25 k-points): 34 min on 4 vCPUs (AMD EPYC).", "pydefect, finite-size charge corrections, 57 runs: 2 to 4 s each on 4 vCPUs, summing to 2.6 min.", "Our DFT code, HSE06 single point of the perfect supercell for the step to the valence-band top (70 atoms, 1 k-point): 1.9 min on 16 vCPUs (Intel Xeon).", "Our DFT code, HSE06 single point with band edges for the step to the valence-band top (10 atoms, 98 k-points): 43 s on 16 vCPUs (Intel Xeon).", "Its runs, timed or not, include those on the perfect crystal, and the semilocal search for the defect's structures."]}}